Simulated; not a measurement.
{"formula": "HfS2", "space_group": "P-3m1", "property": "a dopant's or impurity's charge states, levels and formation energy", "of": {"defect": "interstitial Pt"}, "series": ["Guests between the atoms in HfS2 (P-3m1)", "Pt between the atoms in different crystals"], "results": {"r²SCAN+rVV10": {"method": {"name": "r²SCAN+rVV10 supercell at one k-point, searched from several starting structures in PBEsol, with more supplied afterwards, corrected for its size, and set against HSE06's band edges, with the energies of the states that are stable or nearly so from a larger supercell of 108 atoms at four k-points", "program": "VASP 6.6.1 for the supercells and the alignment of the band edges, and our DFT code for the host's permittivities, gap in HSE06 and competing phases, with our own scripts for the search, the relaxations and the size correction", "known_error": "As it's run here, against 10 measured levels of interstitials (all in Si or Ge), this method was 0.08 eV off on average, or 7% of the gap (18% at worst), where guessing mid-gap is 27% off. Any that it didn't find in the gap (2) count as at its edge. That passed our mark. As it's run here, against 33 measured levels of 4d and 5d metals on a site (21 in Si or Ge), this method was 0.18 eV off on average, or 14% of the gap (35% at worst), and mostly too high, where guessing mid-gap is 26% off. Any that it didn't find in the gap (5) count as at its edge. That passed our mark. The tests of the method as it's run here weren't blind: the calculation, and our rules for which values count, were refined after results on those cases had been seen, though nothing was fitted to them. Formation energies were checked only for 8 interstitial 3d metals in Si, and were 0.43 eV (16%) from measured ones on average, and mostly too low.", "formation_energies": "They are VASP's, all raised by 0.01 eV, which is our DFT code's difference from it on single points at a charge of 0, each with its own elements. That is because VASP's PAW files here are lighter."}, "values": {"host_band_gap_in_HSE06_eV": 1.85, "stable_charges": [4, 2, 0], "further_charges_may_be_stable": true, "transition_levels": [{"charges": "+4/+2", "above_valence_band_eV": 0.61, "below_conduction_band_eV": 1.25}, {"charges": "+2/0", "above_valence_band_eV": 0.66, "below_conduction_band_eV": 1.2}], "formation_energy_with_fermi_level_at_valence_band_top_eV": {"+4": -1.45, "+3": -0.79, "+2": -0.23, "+1": 0.58, "0": 1.08}, "formation_energy_with_fermi_level_in_mid_gap_eV": 1.08, "growth_for_these_energies": {"favours_the_defect": "most", "chemical_potentials_from_elements_at_0_K_eV": {"Pt": -0.26}, "in_equilibrium_with": ["solid PtS from the Materials Project", "solid HfPt₃ from the Materials Project"]}, "capture_of_a_carrier": {"check_of_the_relaxation_energy": {"method": "r²SCAN+rVV10 in VASP, on its own structures, corrected for each cell's size", "in_the_first_supercell_at_one_k_point_eV": 0.34, "in_108_atoms_with_four_k_points_eV": 0.33}, "charge_before": 2, "captures": "electron", "zero_phonon_line_eV": 1.04, "relaxation_energy_eV": 0.34, "mean_phonon_energy_meV": 30, "huang_rhys_factor": 11.6, "classical_barrier_to_nonradiative_capture_eV": 0.35, "emission_peak_if_radiative_eV": 0.7, "emission_width_at_300_K_eV": 0.33}}, "bader_charges": {"method": "Bader's partition of r²SCAN+rVV10's density in our DFT code, on VASP's structures and spins, in units of e. They are usually much smaller than formal charges.", "by_the_cell's_charge": {"+4": {"guest": 0.5, "nearest_neighbours": [{"element": "S", "count": 6, "mean_charge": -0.83, "in_the_perfect_crystal": -1.12}]}, "+2": {"guest": 0.36, "nearest_neighbours": [{"element": "S", "count": 6, "mean_charge": -1.01, "in_the_perfect_crystal": -1.12}]}, "0": {"guest": -0.13, "nearest_neighbours": [{"element": "S", "count": 4, "mean_charge": -1.03, "in_the_perfect_crystal": -1.12}]}}}, "second_code": {"method": "Our DFT code repeated the stable states in r²SCAN+rVV10 as single points on VASP's structures and spins, with its own PAW files and its own energies of the elements. It then searched each for a lower electronic state, with the spin free and the atoms held. The structures, the band edges, any change in a larger supercell and any hydrogen-like estimate are taken from the first calculation, so those aren't checked.", "levels_above_valence_band": {"(+4/+2)": {"VASP_eV": 0.61, "dft_eV": 0.6, "difference_as_percent_of_the_gap": -0.7}, "(+2/0)": {"VASP_eV": 0.66, "dft_eV": 0.67, "difference_as_percent_of_the_gap": 0.5}}, "formation_energy_from_the_elements_in_mid_gap": {"VASP_eV": 0.82, "dft_eV": 0.82, "difference_as_percent": 0.9}, "search_by_charge": {"+4": "It found no state more than 0.05 eV lower.", "+2": "It found no state more than 0.05 eV lower.", "0": "It found no state more than 0.05 eV lower."}}, "g0w0": {"method": "Our DFT code ran G₀W₀ from r²SCAN, without spin–orbit coupling, on the host's own cell, with a k-mesh of 5×5×3, and on the defect's closed shells, with the supercell's 54 sites and one k-point. A closed shell's quasiparticle gives the level with the atoms held, and our own code corrects that for the cell's size, taking its charge as a point. VASP's energy of the relaxation that follows is added where an electron leaves, and subtracted where one arrives. A level that takes several electrons at once is the mean of its steps. These levels weren't converged in the cell's size or checked against measurements, and a d or f level can depend strongly on the functional from which G₀W₀ starts.", "host's_gap_eV": 2.15, "levels": {"(+4/+2)": {"r²SCAN+rVV10's_level_as_percent_of_HSE06's_gap": 33, "G₀W₀'s_level_above_its_valence_band_eV": 0.67, "as_percent_of_its_gap": 31, "steps": [{"from_charge": 4, "to_charge": 3, "G₀W₀'s_level_with_the_atoms_held_eV": 1.97, "r²SCAN+rVV10's_relaxation_energy_eV": 0.4, "change_in_a_larger_supercell_eV": -0.75, "doubt": "The guest has a host atom's site at a charge of +4 but not at +3, so this relaxation energy includes that rearrangement."}, {"from_charge": 2, "to_charge": 3, "G₀W₀'s_level_with_the_atoms_held_eV": 0.21, "r²SCAN+rVV10's_relaxation_energy_eV": 0.56, "change_in_a_larger_supercell_eV": -0.23}]}, "(+2/0)": {"r²SCAN+rVV10's_level_as_percent_of_HSE06's_gap": 35, "G₀W₀'s_level_above_its_valence_band_eV": 0.75, "as_percent_of_its_gap": 35, "steps": [{"from_charge": 2, "to_charge": 1, "G₀W₀'s_level_with_the_atoms_held_eV": 1.72, "r²SCAN+rVV10's_relaxation_energy_eV": 0.34, "change_in_a_larger_supercell_eV": -0.4}, {"from_charge": 0, "to_charge": 1, "G₀W₀'s_level_with_the_atoms_held_eV": 0.19, "r²SCAN+rVV10's_relaxation_energy_eV": 0.55, "change_in_a_larger_supercell_eV": -0.22}]}}}}, "HSE06": {"method": {"name": "HSE06 supercell at one k-point, with the atoms relaxed from where r²SCAN+rVV10 left them after a search in PBEsol, and from the structures that were supplied afterwards, and corrected for its size, with r²SCAN+rVV10's changes of energy in a larger supercell of 108 atoms at four k-points", "program": "Our DFT code, after the semilocal runs in VASP 6.6.1, with our own scripts for the search, the relaxations and the size correction", "known_error": "As it's run here, against 9 measured levels of interstitials (all in Si or Ge), this method was 0.13 eV off on average, or 12% of the gap (28% at worst), where guessing mid-gap is 26% off. Any that it didn't find in the gap (2) count as at its edge. That missed our pass mark, since it lacked over a fifth of the levels. It gave no value for 1 more. As it's run here, against 33 measured levels of 4d and 5d metals on a site (21 in Si or Ge), this method was 0.12 eV off on average, or 10% of the gap (32% at worst), and mostly too high, where guessing mid-gap is 26% off. Any that it didn't find in the gap (6) count as at its edge. That passed our mark. The tests of the method as it's run here weren't blind: the calculation, and our rules for which values count, were refined after results on those cases had been seen, though nothing was fitted to them."}, "values": {"host_band_gap_eV": 1.86, "stable_charges": [4, 2, 0], "further_charges_may_be_stable": true, "transition_levels": [{"charges": "+4/+2", "above_valence_band_eV": 0.55, "below_conduction_band_eV": 1.31}, {"charges": "+2/0", "above_valence_band_eV": 0.71, "below_conduction_band_eV": 1.16}]}}, "DD-RSH-CAM": {"method": {"name": "DD-RSH-CAM supercell at one k-point, with the atoms relaxed from where r²SCAN+rVV10 left them after a search in PBEsol, and from the structures that were supplied afterwards, and corrected for its size, with r²SCAN+rVV10's changes of energy in a larger supercell of 108 atoms at four k-points", "program": "Our DFT code, after the semilocal runs in VASP 6.6.1, with our own scripts for the search, the relaxations and the size correction", "known_error": "As it's run here, against 9 measured levels of interstitials (all in Si or Ge), this method was 0.23 eV off on average, or 20% of the gap (54% at worst), and mostly too high, where guessing mid-gap is 26% off. Any that it didn't find in the gap (2) count as at its edge. That missed our pass mark, since it lacked over a fifth of the levels. It gave no value for 1 more. As it's run here, against 31 measured levels of 4d and 5d metals on a site (21 in Si or Ge), this method was 0.17 eV off on average, or 13% of the gap (32% at worst), and mostly too high, where guessing mid-gap is 25% off. Any that it didn't find in the gap (6) count as at its edge. That passed our mark. It gave no value for 2 more. The tests of the method as it's run here weren't blind: the calculation, and our rules for which values count, were refined after results on those cases had been seen, though nothing was fitted to them."}, "values": {"host_band_gap_eV": 2.07, "stable_charges": [4, 2, 0], "further_charges_may_be_stable": true, "transition_levels": [{"charges": "+4/+2", "above_valence_band_eV": 0.62, "below_conduction_band_eV": 1.45}, {"charges": "+2/0", "above_valence_band_eV": 0.84, "below_conduction_band_eV": 1.22}]}}}, "agreement": "The functionals r²SCAN+rVV10, HSE06 and DD-RSH-CAM agree that this defect can turn positive (a donor level), and that it is stable at a charge of +4, +2 and 0. A level counts here however deep it is, and needn't dope the crystal. Further charges may be stable in each. Of the levels that can be compared, (+2/0) differs most: r²SCAN+rVV10, HSE06 and DD-RSH-CAM put it 36%, 38% and 41% of the way up their gaps, and differ by 5% of the gap. These results aren't independent: they share the structures that were supplied, the hybrids otherwise start from r²SCAN+rVV10's structures and spins, or from each other's, and try no other charge, and r²SCAN+rVV10 takes HSE06's band edges.", "formation_energy_from_the_elements_in_mid_gap": {"about": "The guest comes from its element at 0 K, and any atom that it replaces returns to its own, so no compound limits their chemical potentials. The Fermi level is in the middle of HSE06's gap, and each method has its own lowest charge there. The elements have r²SCAN's structures and magnetic orders in each method, but for weak moments and moves worth under 0.05 eV, and any change that r²SCAN found in a larger supercell is added in each. Unless it's noted otherwise, the r²SCAN and rev-vdW-DF2 values are VASP's, shifted by our DFT code's difference from it on single points in r²SCAN. The HSE06 value comes from the same code and supercells as its levels, with no dispersion forces. The rev-vdW-DF2 value comes from single points in VASP on r²SCAN's structures and spins, at each charge within 0.5 eV of the lowest in r²SCAN. HSE06's and rev-vdW-DF2's formation energies haven't been checked against measurements. HSE06's value rests on elemental Pt, and a hybrid is poorly suited to a metal with partly filled d bands.", "r²SCAN+rVV10": {"program": "VASP, shifted towards our DFT code", "charge": 0, "energy_eV": 0.82}, "HSE06": {"program": "our DFT code", "charge": 0, "energy_eV": 0.6, "by_charge_with_fermi_level_at_valence_band_top_eV": {"+4": -1.92, "+2": -0.81, "0": 0.6}}, "rev-vdW-DF2": {"program": "VASP, shifted towards our DFT code", "charge": 0, "energy_eV": 0.69}, "agreement": {"on_the_sign": "they agree", "spread_eV": 0.22, "spread_as_percent_of_the_mean_size": 31}}, "explaining_quantities": {"about": "These are for the first supercell, and the charges that came out stable, except those whose energy is only an estimate. Each functional relaxes from the last one's structure, and stops once it's predicted to gain under 8 meV more (16 in r²SCAN, after its first step), so distances may be a few hundredths of an Å off its own minimum, or still the last one's. One k-point can split bonds that should be equal, by as much as 6% for a soft centre in a narrow gap, and so a splitting of that size doesn't show a real distortion. A guest's move off its site may be false too. Orbitals are Kohn–Sham ones at the supercell's one k-point, which misses the band edges, and count from that functional's own valence-band top with no correction for the cell's charge, so they aren't transition levels. The nearest atoms needn't all be bonded.", "host_band_edges_on_r²SCAN+rVV10's_structure_with_the_mean_potentials_aligned": {"r²SCAN+rVV10": {"valence_band_top_eV": 0.0, "conduction_band_bottom_eV": 1.35}, "HSE06": {"valence_band_top_eV": -0.3, "conduction_band_bottom_eV": 1.55}}, "host_static_permittivity_in_r²SCAN_principal_values": [5.4, 35.5, 35.5], "r²SCAN+rVV10": {"moments_and_shares": "within VASP's atomic spheres", "by_charge": {"+4": {"nearest_atoms_Å": {"S": [2.41, 2.42, 2.42, 2.46, 2.46, 2.47], "Hf": [2.98]}, "largest_move_of_a_host_atom_Å": 2.96, "the_cell's_moment_μB": 0, "highest_filled_orbital": {"eV": -0.3, "percent_on_the_guest": 1}, "lowest_empty_orbital": {"eV": 1.23, "percent_on_the_guest": 34}}, "+2": {"nearest_atoms_Å": {"S": [2.4, 2.4, 2.4, 2.4, 2.82, 2.83]}, "largest_move_of_a_host_atom_Å": 0.26, "the_cell's_moment_μB": 0, "highest_filled_orbital": {"eV": 0.19, "percent_on_the_guest": 49}, "lowest_empty_orbital": {"eV": 1.07, "percent_on_the_guest": 36}}, "0": {"nearest_atoms_Å": {"S": [2.35, 2.35, 2.37, 2.42], "Hf": [2.89, 2.93, 2.93]}, "largest_move_of_a_host_atom_Å": 0.18, "the_cell's_moment_μB": 0, "highest_filled_orbital": {"eV": 0.15, "percent_on_the_guest": 41}, "lowest_empty_orbital": {"eV": 1.51, "percent_on_the_guest": 1}}}}, "HSE06": {"moments_and_shares": "Hirshfeld's and Voronoi's, in our DFT code", "by_charge": {"+4": {"nearest_atoms_Å": {"S": [2.39, 2.39, 2.39, 2.44, 2.44, 2.45]}, "largest_move_of_a_host_atom_Å": 2.97, "the_cell's_moment_μB": 0, "highest_filled_orbital": {"eV": -0.32, "percent_on_the_guest": 1}, "lowest_empty_orbital": {"eV": 1.88, "percent_on_the_guest": 19}}, "+2": {"nearest_atoms_Å": {"S": [2.38, 2.38, 2.39, 2.39, 2.84, 2.84]}, "largest_move_of_a_host_atom_Å": 0.28, "the_cell's_moment_μB": 0, "highest_filled_orbital": {"eV": 0.08, "percent_on_the_guest": 32}, "lowest_empty_orbital": {"eV": 1.71, "percent_on_the_guest": 23}}, "0": {"nearest_atoms_Å": {"S": [2.34, 2.35, 2.36, 2.42], "Hf": [2.88, 2.92, 2.92]}, "largest_move_of_a_host_atom_Å": 0.18, "the_cell's_moment_μB": 0, "highest_filled_orbital": {"eV": 0.09, "percent_on_the_guest": 26}, "lowest_empty_orbital": {"eV": 2.03, "percent_on_the_guest": 1}}}}, "DD-RSH-CAM": {"moments_and_shares": "Hirshfeld's and Voronoi's, in our DFT code", "by_charge": {"+4": {"nearest_atoms_Å": {"S": [2.39, 2.39, 2.39, 2.44, 2.44, 2.45]}, "largest_move_of_a_host_atom_Å": 2.97, "the_cell's_moment_μB": 0, "highest_filled_orbital": {"eV": -0.32, "percent_on_the_guest": 1}, "lowest_empty_orbital": {"eV": 2.11, "percent_on_the_guest": 17}}, "+2": {"nearest_atoms_Å": {"S": [2.38, 2.38, 2.39, 2.39, 2.84, 2.84]}, "largest_move_of_a_host_atom_Å": 0.29, "the_cell's_moment_μB": 0, "highest_filled_orbital": {"eV": -0.03, "percent_on_the_guest": 26}, "lowest_empty_orbital": {"eV": 1.95, "percent_on_the_guest": 22}}, "0": {"nearest_atoms_Å": {"S": [2.35, 2.35, 2.37, 2.42], "Hf": [2.89, 2.92, 2.93]}, "largest_move_of_a_host_atom_Å": 0.18, "the_cell's_moment_μB": 0, "highest_filled_orbital": {"eV": 0.03, "percent_on_the_guest": 21}, "lowest_empty_orbital": {"eV": 2.24, "percent_on_the_guest": 1}}}}}, "structure": {"host": {"relaxed_in": "r²SCAN+rVV10", "relaxed_by": "our DFT code", "cell": {"a": 3.63, "c": 5.88}, "sites": [["Hf", "1a", 0, 0, 0], ["S", "2d", "1/3", "2/3", 0.2446]], "starting_structure": "a calculated one from the Materials Project"}, "defect_in_r²SCAN+rVV10": {"supercell_vectors_Å": [[10.891, 0.0, 0.0], [5.446, 9.432, 0.0], [0.0, 0.0, 11.76]], "the_16_nearest_atoms_from_the_guest_by_charge_Å": {"+4": [["S", 1.71, 0.99, -1.39], ["S", 0.01, -1.98, -1.39], ["S", -1.7, 1.0, -1.39], ["S", 1.73, -1.01, 1.42], ["S", -0.01, 2.01, 1.43], ["S", -1.74, -1.01, 1.43], ["Hf", 0.01, 0.0, 2.98], ["Hf", -3.66, 0.03, -0.05], ["Hf", -1.8, -3.2, -0.05], ["Hf", 1.87, 3.16, -0.05], ["Hf", 3.68, 0.03, -0.05], ["Hf", -1.87, 3.17, -0.05], ["Hf", 1.82, -3.21, -0.06], ["S", -3.6, -2.09, -1.4], ["S", 0.01, 4.17, -1.4], ["S", -3.59, 2.08, 1.45]], "+2": [["S", -1.72, -0.87, -1.42], ["S", 1.72, 0.87, 1.42], ["S", 1.74, -0.86, -1.42], ["S", -1.73, 0.86, 1.42], ["S", 0.01, 2.34, -1.58], ["S", 0.0, -2.34, 1.59], ["Hf", 0.02, 0.23, -3.07], ["Hf", -0.02, -0.23, 3.07], ["S", 0.01, -4.0, -1.45], ["S", -0.01, 4.0, 1.45], ["S", -3.59, 2.29, -1.46], ["S", 3.59, -2.29, 1.46], ["S", 3.6, 2.29, -1.46], ["S", -3.6, -2.29, 1.46], ["Hf", 1.78, 3.02, 2.94], ["Hf", -1.79, -3.02, -2.94]], "0": [["S", -1.93, 1.17, -0.65], ["S", 0.05, -2.26, -0.64], ["S", 1.97, 1.14, -0.66], ["S", 0.03, 0.0, 2.42], ["Hf", -1.77, -1.03, -2.04], ["Hf", 1.81, -1.03, -2.06], ["Hf", 0.02, 2.07, -2.07], ["S", 0.02, 0.0, -3.56], ["S", -3.61, -2.09, -0.67], ["S", 0.02, 4.2, -0.68], ["S", 3.65, -2.09, -0.68], ["S", -3.59, 0.0, 2.34], ["S", -1.79, -3.12, 2.34], ["S", -1.77, 3.14, 2.34], ["S", 1.84, -3.12, 2.34], ["S", 1.83, 3.14, 2.34]]}}}, "notes": {"on all the methods": ["Charges from +4 to 0 were calculated, in a supercell of 54 atoms whose images lie 10.9 Å apart. There, at one mean-value k-point, away from Γ, VASP relaxed 149 defect structures with PBEsol, and then, with r²SCAN+rVV10, the best at each charge that the defect held. A relaxation stops, often at its first step in the second functional, once it is predicted to gain under 4 meV more in the first or 8 meV in the second (16 after its first step), and that gain is counted. One that runs out of steps may have up to 50 meV left. The size correction (after Kumagai and Oba) uses a static permittivity of 5 to 36 by axis. Of the structures in PBEsol, 120 began from random places, at charges of +4, +3, +2, +1 and 0, and six of these came to no usable end. An earlier best structure at each such charge was also relaxed further in PBEsol, towards a tolerance of 0.2 meV. Where PBEsol left other forms near the best there, the lowest few were relaxed in r²SCAN+rVV10 too. Last, six in PBEsol began from the best structure of a nearby charge. That stage found no clearly lower state that is counted. Since the first supercell's size can decide between close structures, one more of them, at a charge of +2, was relaxed in r²SCAN+rVV10 in a larger one too. No clearly lower state came of that. After all that, one more structure was supplied, since other runs of ours suggested a lower state or a further stable charge. At +4 there was one that we had reached by relaxations, at this charge or others, from a structure that our searches by DFT had found for another guest in this crystal. That one was relaxed in r²SCAN+rVV10 in the first supercell and, if it was sound there, in the larger one, which decides. That lowered r²SCAN+rVV10's own state by 0.42 eV at +4. Each form that we had reached so was also tried in PBEsol at any nearby charge where it seemed promising, and only the best were supplied.", "No charge more positive than +4 was calculated, though it may reach one, so a level may be missing, and the formation energy too high.", "But for what was supplied, only its likeliest places and some random ones were calculated, so a lower one may have been missed.", "A guest that takes a host atom's site, and leaves that atom between the others, can count as this defect too, but the search often misses such forms. The values aren't compared with those of the two as separate defects, which may cost less.", "At a charge of +4 it has in effect taken one Hf's site in the first supercell, so the atom without a site is the host's.", "At a charge of +4 and +3 the larger supercell changed the energy by far more than is usual, so the two cells may have relaxed to different structures, and the energies and levels there are less sure.", "Only the nearest neighbours are listed, so longer bonds may be left out.", "Every value leaves out spin–orbit coupling, which in r²SCAN+rVV10 hardly changes the host's gap. It is strong in the 5d shell of Pt, so any level or spin that involves that shell is less sure.", "The host was relaxed with its symmetry kept. On a coarser k-mesh that both codes took, VASP's gap with the supercell's PAW files differs from our DFT code's in HSE06 by −0.019 eV (−1.0%), and in DD-RSH-CAM by −0.070 eV (−3.4%). The conduction-band bottom is set by our DFT code's gap, so depths below it from VASP's cells would change by as much against VASP's own.", "DD-RSH-CAM's share of exact exchange comes from the electronic permittivity in r²SCAN, and wasn't made self-consistent. Fitted to the screening in the random-phase approximation on r²SCAN's bands, its inverse range is 1.31 Å⁻¹.", "The search can still miss a lower structure. In 91 settled defects of a random sample, twelve further random starting structures at each charge that they held lowered the least energy at some Fermi level by over 0.1 eV in 11, in r²SCAN's first supercell. The median of those falls was 0.4 eV (17% of the gap), and the largest 1.9 eV. Counting unstable charges too, 27 of 424 states fell by over 0.1 eV. This record's search had one more round than was tested there, and how often that still misses a structure wasn't measured.", "To scale any error here, 0.1 eV is 5.4% of this crystal's gap in HSE06. The tests and other runs of ours that the methods' notes cite mostly used earlier builds of the programs."], "on r²SCAN+rVV10": ["Aligned by the mean electrostatic potential, HSE06's valence-band top lies 0.30 eV below r²SCAN+rVV10's, and its conduction-band bottom 0.20 eV above r²SCAN+rVV10's, whose gap is 1.35 eV with the supercell's settings. Unless it is said below, a deep level stays put while those edges move, so its depth changes by that edge's shift.", "With r²SCAN+rVV10, VASP also relaxed the states that are stable or nearly so in a larger supercell, of 108 atoms whose images lie 13.9 Å apart, and corrected them likewise. That changed their energies by +1.57 eV at +4, +0.82 eV at +3, +0.59 eV at +2, +0.20 eV at +1 and −0.02 eV at 0. In that cell they and the perfect crystal were last relaxed with four k-points in place of one, which by itself changed their energies by up to 0.02 eV. The results include those changes, while the structures and the relaxation that follows a capture are the first cell's. Any other charge takes the change of the nearest one that was repeated. Counting from the valence-band top, the first cell alone gave (+4/0) at 1.03 eV. A still larger cell might move (+4/+2), (+2/0) and the formation energy by up to as much again, either way.", "The level (+4/+2) takes more than one electron at once, but there the charge +3 lies 0.05 eV higher, so near that a negative U isn't shown. The level (+2/0) takes more than one electron at once (negative U), and there the charge +1 lies 0.16 eV higher.", "At a charge of +4, it has 6 S at 2.41 to 2.47 Å, and one Hf atom has moved 3.0 Å away from it. At a charge of +2, it has 6 S at 2.40 to 2.83 Å. At a charge of 0, it has 4 S at 2.35 to 2.42 Å.", "From its element at 0 K, whatever else that would form, it costs 0.26 eV less.", "At a charge of +2 the defect can capture an electron from the conduction-band bottom, which frees 1.04 eV. The atoms then move, by 4.4 amu^½ Å in mass-weighted distance, and give 0.34 eV to phonons, so the emission peaks at 0.70 eV. Of that relaxation, 0.12 eV is the correction for the cell's size, mostly for the ions' polarisation beyond it. The motion and its forces are only those within the cell. By the forces that set off that motion, the phonons' mean energy is 30 meV, and so the Huang–Rhys factor is 12. That makes the band 0.24 eV wide at half its height in the cold, and 0.33 eV at 300 K. The two states' parabolas cross 0.35 eV up, which is the classical barrier to capture without light. Any error in HSE06's gap passes into these energies. This capture is at the level (+2/+1), 0.81 eV above the valence-band top and 1.04 eV below the conduction-band bottom. That isn't among the levels above, since the state at a charge of +1 misses being stable by 0.16 eV where it comes nearest. In that state, with one unpaired electron and 51% of the atoms' spin on one Pt, it has 6 S at 2.47 to 2.74 Å. Stiff modes rule the phonons' mean energy, so the Huang–Rhys factor is a lower bound. This isn't the light of a transition within Pt's own d or f shells, which wasn't calculated. In our tests of an earlier version of this method in GaN, emission peaks were 0.15 to 0.9 eV too low, or 4 to 26% of its gap.", "Where Pt has a partly filled d or f shell, its levels are less sure, since r²SCAN misplaces such a shell. The spin isn't settled, since in the first supercell, with two unpaired electrons the charge of +2 lies only about 0.12 eV higher than with none. No run was made at a negative charge, since the search stops where PBEsol shows no level of the defect's own for more electrons, so such a state isn't ruled out.", "With the Fermi level less than 0.36 eV above the valence-band top its energy is below zero, so it would form until it had pushed the Fermi level back.", "The chemical potentials rest on energies at 0 K in r²SCAN+rVV10, by our DFT code, of the elements, the host and any competing phases, each relaxed within its symmetry and searched for lower magnetic states in small cells. Those phases were picked from lists of known and predicted crystals by earlier calculations and learned potentials' estimates, so one may have been missed. Unmeasured cells that seem to be only the host with a little of the guest weren't counted."], "on HSE06": ["Our DFT code then relaxed the perfect cell and seven of the defect's structures in HSE06, on the same lattice but without dispersion forces. The perfect cell's atoms moved by up to 0.01 Å, which gained 0.01 eV, and the defect's structures were given the same moves beforehand. The valence-band top and the gap of 1.86 eV are HSE06's by our DFT code for the crystal's own cell, whose atoms were relaxed likewise, but on a k-mesh and with its symmetry kept. That widened the gap by 0.01 eV.", "At each structure's end our DFT code searched for a lower electronic state, with the net spin free. The atoms were held in that search, so it can miss a state that is lower only once they have moved. For the states that count it found none more than 0.03 eV lower.", "Last, this hybrid relaxed the defect straight from each supplied structure. At +4 that gave the state that counts, whose gain on relaxing is from there.", "With r²SCAN+rVV10, VASP also relaxed the states that are stable or nearly so in a larger supercell, of 108 atoms whose images lie 13.9 Å apart, and corrected them likewise. That changed their energies by +1.57 eV at +4, +0.82 eV at +3, +0.59 eV at +2, +0.20 eV at +1 and −0.02 eV at 0. In that cell they and the perfect crystal were last relaxed with four k-points in place of one, which by itself changed their energies by up to 0.02 eV. HSE06 wasn't run in that cell, and its energies at those charges are given the same changes. A still larger cell might move a level by up to as much again, either way. Any other charge takes the change of the nearest one that was repeated.", "As the Fermi level rises through the gap, the defect's charge goes from +4 to +2, then 0. (+4/+2) lies 0.55 eV above the valence-band top and 1.31 eV below the conduction-band bottom. It takes more than one electron at once (negative U), and there the charge +3 lies 0.11 eV higher. (+2/0) lies 0.71 eV above the valence-band top and 1.16 eV below the conduction-band bottom. It takes more than one electron at once (negative U), and there the charge +1 lies 0.23 eV higher. No negative state was found to be stable in the gap.", "Counting from the valence-band top, the study from r²SCAN+rVV10's energies, in HSE06's gap of 1.85 eV on r²SCAN's structure, has (+4/+2) at 0.61 eV; (+2/0) at 0.66 eV.", "At a charge of +4, it has 6 S at 2.39 to 2.45 Å, and one Hf atom has moved 3.0 Å away from it. At a charge of +2, it has 6 S at 2.38 to 2.84 Å. At a charge of 0, it has 4 S at 2.34 to 2.42 Å.", "The defect's own relaxation in HSE06 gained 0.04 eV at +4, 0.03 eV at +3, 0.03 eV at +2, 0.03 eV at +1 and 0.02 eV at 0.", "The following capture's numbers are only for information, and aren't settled, since one of its two states isn't counted as stable. At a charge of +1 the defect can capture a hole from the valence-band top, which frees 0.93 eV. The atoms then move, by 5.0 amu^½ Å in mass-weighted distance, and give 0.52 eV to phonons, so the emission peaks at 0.41 eV. Of that relaxation, 0.22 eV is the correction for the cell's size, mostly for the ions' polarisation beyond it. The motion and its forces are only those within the cell. By the forces that set off that motion, the phonons' mean energy is 33 meV, and so the Huang–Rhys factor is 16. That makes the band 0.31 eV wide at half its height in the cold, and 0.41 eV at 300 K. The two states' parabolas cross 0.08 eV up, which is the classical barrier to capture without light. Any error in HSE06's gap passes into these energies. This capture is at the level (+2/+1), 0.93 eV above the valence-band top and 0.93 eV below the conduction-band bottom. That isn't among the levels above, since the state at a charge of +1 misses being stable by 0.23 eV where it comes nearest. In that state, with one unpaired electron and 46% of the atoms' spin on one Pt, it has 6 S at 2.47 to 2.76 Å.", "Where Pt has a partly filled d or f shell, its levels are less sure, since its starting structures and spins come mostly from semilocal functionals, and a hybrid too can misplace such a shell. No run was made at a negative charge, since the search stops where PBEsol shows no level of the defect's own for more electrons, so such a state isn't ruled out."], "on DD-RSH-CAM": ["Our DFT code then relaxed the perfect cell and seven of the defect's structures in DD-RSH-CAM, on the same lattice but without dispersion forces. The perfect cell's atoms moved by up to 0.01 Å, which gained 0.02 eV, and the defect's structures were given the same moves beforehand. The valence-band top and the gap of 2.07 eV are DD-RSH-CAM's by our DFT code for the crystal's own cell, whose atoms were relaxed likewise, but on a k-mesh and with its symmetry kept. That hardly changed the gap. DD-RSH-CAM's share of exact exchange falls from 100% at short range to 13% at long range, which is the inverse of the crystal's electronic permittivity, and is half way between at 0.4 Å. Where a band edge is made of d levels whose shell isn't full, DD-RSH-CAM's gap can be far too wide: by 1 to 3 eV in the monoxides from MnO to NiO (Liu et al., 2020, J. Phys.: Condens. Matter 32, 015502). In our tests it is 0.7 eV too wide in TiO₂, whose shell is empty, and in LiCoO₂, whose cobalt has no moment, it is 6.5 eV where HSE06 gives 4.2.", "At each structure's end our DFT code searched for a lower electronic state, with the net spin free. The atoms were held in that search, so it can miss a state that is lower only once they have moved. For the states that count it found none more than 0.03 eV lower.", "Last, this hybrid relaxed the defect straight from each supplied structure. At +4 that gave the state that counts, whose gain on relaxing is from there.", "With r²SCAN+rVV10, VASP also relaxed the states that are stable or nearly so in a larger supercell, of 108 atoms whose images lie 13.9 Å apart, and corrected them likewise. That changed their energies by +1.57 eV at +4, +0.82 eV at +3, +0.59 eV at +2, +0.20 eV at +1 and −0.02 eV at 0. In that cell they and the perfect crystal were last relaxed with four k-points in place of one, which by itself changed their energies by up to 0.02 eV. DD-RSH-CAM wasn't run in that cell, and its energies at those charges are given the same changes. A still larger cell might move a level by up to as much again, either way. Any other charge takes the change of the nearest one that was repeated.", "As the Fermi level rises through the gap, the defect's charge goes from +4 to +2, then 0. (+4/+2) lies 0.62 eV above the valence-band top and 1.45 eV below the conduction-band bottom. It takes more than one electron at once, but there the charge +3 lies 0.09 eV higher, so near that a negative U isn't shown. (+2/0) lies 0.84 eV above the valence-band top and 1.22 eV below the conduction-band bottom. It takes more than one electron at once (negative U), and there the charge +1 lies 0.12 eV higher. No negative state was found to be stable in the gap.", "Counting from the valence-band top, the study from r²SCAN+rVV10's energies, in HSE06's gap of 1.9 eV, has (+4/+2) at 0.61 eV; (+2/0) at 0.66 eV. That puts (+4/+2) 1.25 eV and (+2/0) 1.20 eV below HSE06's conduction-band bottom.", "At a charge of +4, it has 6 S at 2.39 to 2.45 Å, and one Hf atom has moved 3.0 Å away from it. At a charge of +2, it has 6 S at 2.38 to 2.84 Å. At a charge of 0, it has 4 S at 2.35 to 2.42 Å.", "The defect's own relaxation in DD-RSH-CAM gained 0.04 eV at +4, 0.03 eV at +3, 0.02 eV at +2, 0.03 eV at +1 and 0.01 eV at 0.", "The following capture's numbers are only for information, and aren't settled, since one of its two states isn't counted as stable. At a charge of +2 the defect can capture an electron from the conduction-band bottom, which frees 1.10 eV. The atoms then move, by 5.2 amu^½ Å in mass-weighted distance, and give 0.40 eV to phonons, so the emission peaks at 0.70 eV. Of that relaxation, 0.12 eV is the correction for the cell's size, mostly for the ions' polarisation beyond it. The motion and its forces are only those within the cell. By the forces that set off that motion, the phonons' mean energy is 33 meV, and so the Huang–Rhys factor is 12. That makes the band 0.27 eV wide at half its height in the cold, and 0.36 eV at 300 K. The two states' parabolas cross 0.31 eV up, which is the classical barrier to capture without light. Any error in DD-RSH-CAM's gap passes into these energies. This capture is at the level (+2/+1), 0.97 eV above the valence-band top and 1.10 eV below the conduction-band bottom. That isn't among the levels above, since the state at a charge of +1 misses being stable by 0.12 eV where it comes nearest. In that state, with one unpaired electron and 50% of the atoms' spin on one Pt, it has 6 S at 2.48 to 2.76 Å.", "Where Pt has a partly filled d or f shell, its levels are less sure, since its starting structures and spins come mostly from semilocal functionals, and a hybrid too can misplace such a shell. No run was made at a negative charge, since the search stops where PBEsol shows no level of the defect's own for more electrons, so such a state isn't ruled out."]}, "run_times": ["HSE06 single point, with a search for lower states, in our DFT code, 2 runs (54 to 55 atoms): 160 to 465 s each on 8 vCPUs (AMD EPYC, Intel Xeon).", "HSE06 relaxation, with a search for lower states, in our DFT code, 7 runs (54 to 55 atoms): 226 to 1,265 s each on 8 vCPUs (AMD EPYC, Intel Xeon).", "HSE06 band edges of the host in our DFT code, 2 runs (3 atoms): 10 to 19 s each on 16 vCPUs (AMD EPYC, Intel Xeon).", "HSE06 relaxation of the host's own cell in our DFT code (3 atoms): 13 s on 8 vCPUs (Intel Xeon).", "DD-RSH-CAM single point, with a search for lower states, in our DFT code, 2 runs (54 to 55 atoms): 696 to 1,431 s each on 8 vCPUs (AMD EPYC, Intel Xeon).", "DD-RSH-CAM relaxation, with a search for lower states, in our DFT code, 7 runs (54 to 55 atoms): 456 to 2,016 s each on 8 vCPUs (AMD EPYC, Intel Xeon).", "DD-RSH-CAM band edges of the host in our DFT code, 2 runs (3 atoms): 7 to 24 s each on 16 vCPUs (AMD EPYC, Intel Xeon).", "DD-RSH-CAM relaxation of the host's own cell in our DFT code (3 atoms): 11 s on 8 vCPUs (AMD EPYC).", "HSE06 relaxation, with a search for lower states, in our DFT code (55 atoms): 16 s on one H100.", "DD-RSH-CAM relaxation, with a search for lower states, in our DFT code (55 atoms): 25 s on one H100.", "HSE06 single point of a reference in our DFT code (1 atoms): 9 s on 8 vCPUs (AMD EPYC).", "r²SCAN+rVV10 single point, with a search for lower states, in our DFT code, 4 runs (54 to 55 atoms): 70 to 147 s each on 8 vCPUs (AMD EPYC, AMD EPYC 9755).", "r²SCAN+rVV10 single point of a reference in our DFT code (1 atoms): 4 s on 8 vCPUs (AMD EPYC).", "G₀W₀ of the host in our DFT code (3 atoms): 24 s on 16 vCPUs (Intel Xeon).", "G₀W₀ of a doped supercell in our DFT code, 3 runs (55 atoms): 78 to 223 s each on 16 vCPUs (AMD EPYC, Intel Xeon)."]}